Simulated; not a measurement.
{"step": "CH3CHCH2N(CH3)CH3* → CH3N(CH3)CH2CHCH2* + H*", "face": "Ni₂Al₃(10-11)", "about": "Part of a network of reactions for the thermal atomic layer deposition of Ni2Al3 on itself. The slab was cut from the crystal at rev-vdW-DF2's lattice (a = 4.023, c = 4.895 Å), and is 8.5 Å thick, with its lowest 56% of atoms held and Al outermost. In rev-vdW-DF2 it had the lowest surface energy of 27 endings of 9 low-index faces that aren't polar, each in its smallest cell, at chemical potentials midway between those of the film's equilibria with its two neighbouring solids. In rev-vdW-DF2's tests of this slab with Cl, CO and an adatom, a finer k-mesh than the energies' moved an energy of adsorption by up to 0.01 eV (0.9%), a wider cell (where the site was the same) by 0.01 eV (0.9%), and more held layers by 0.04 eV (2.9%), where the percentages are of those energies' mean size.", "method": "Plane-wave PAW DFT in our DFT code. rev-vdW-DF2 made the structures and vibrations, from starts that learned potentials proposed, and r²SCAN+rVV10, optB88-vdW and RPBE are single points on those structures. optB88-vdW is close kin to rev-vdW-DF2, so their agreement shows little, and RPBE has no dispersion, so it binds large fragments too weakly. A star marks what is adsorbed. Each fragment is alone in its cell on a clean face, where a film that grows is crowded and rough. Energies are electronic, with no zero-point energy unless they say so. The slab is Al60Ni30, with its lowest 50 atoms held, in a cell of 1.21 nm² by 25 Å, with a dipole correction. Its k-mesh is 2×2 shifted for structures and 3×3 for energies, which are extrapolated from a Gaussian smearing of 0.2 eV. Each energy had a search for lower electronic states. rev-vdW-DF2's also tested for a magnet, and the other methods have spin only where it found one. Wavenumbers are with the slab held still, so by the reduced mass the stretch of a bond to one of its atoms is too low, by up to about half where that atom is much the lighter. Reactants and products are each at their lowest found, and apart, from runs that aren't among those timed here. Atoms count as bonded within 1.22 times the sum of their covalent radii plus 0.1 Å, and hollows of different stacking aren't told apart.", "search": "The learned potential PET-MAD began 18 scans and 40 guesses with the bonds half made, and refined the lowest, which it also tried at 24 other places. Another learned potential climbed from 32 copies of the lowest tops. DFT tried 3 of the lowest paths, and a lower one may exist. Moves between sites and conformers are taken to be faster than the step. One calculator jumped between all these structures, which is the likely cause of any warning on its trajectory's energy.", "known_errors": ["Against 15 barriers of small molecules on Ru, Rh, Ir and NiAl, derived from measurements (three are those of functionals that match molecular beams, one of them RPBE), the mean absolute error was 0.41 eV (46% of the mean size) in rev-vdW-DF2, 0.50 (55%) in r²SCAN+rVV10, 0.35 (39%) in optB88-vdW and 0.16 (18%) in RPBE. On average rev-vdW-DF2 put the 7 from the gas 0.56 eV (77%) too low, the 5 splittings on the surface 0.29 eV (31%) too low and the 3 recombinations 0.28 eV (22%) too high. In rev-vdW-DF2, 29 differences between them of over 0.2 eV (0.87 on average) were 58% off, and 86% had the right sign. So rev-vdW-DF2 missed our pass mark (0.2 eV and 25%, with differences under 50% off and 85% right in sign). RPBE met it. Trends between faces are barely tested. No measured case had a halogen, a precursor or a large ligand, or was on Mo or a silicide.", "A random 162 steps were searched again on PET-MAD alone, about three times as hard and from another seed. In rev-vdW-DF2 its top was over 0.1 eV lower (about 14% of a typical barrier) in 24, and that much higher in 11. Only 10 of the lower ones were converged saddles that lead to the products, and those were at most 0.5 eV lower.", "As a test of the program alone, VASP made r²SCAN+rVV10 single points on the same structures for 1099 steps of smaller fragments without spin. Its barriers differed from our DFT code's by a mean 0.004 eV (0.6% of their mean size), and by at most 0.03."], "outcome": "The top is a saddle that was converged on DFT's forces, with a negative curvature along its mode. DFT relaxations from its two sides gave the structures before and after it. Those could stop at 0.05 eV/Å, so either may be a shelf and no true minimum.", "top_above_the_reactants_eV": {"rev-vdW-DF2": 1.52, "r²SCAN+rVV10": 1.62, "optB88-vdW": 1.51, "RPBE": 1.62, "range": "0.11 eV, 7% of their mean size (0.11 eV without RPBE)"}, "reaction_energy_eV": {"rev-vdW-DF2": -0.17, "r²SCAN+rVV10": -0.18, "optB88-vdW": -0.22, "RPBE": -0.07, "range": "0.15 eV, 94% of their mean size (0.05 eV without RPBE)", "signs": "agree"}, "rates": {"about": "By transition-state theory, at kT/h over the highest in free energy of the top and the two sides, with no tunnelling, diffusion or count of equivalent paths. Where two fragments meet, a constant is per site, and is to be multiplied by both coverages. The adsorbate's atoms vibrate harmonically on a rigid slab, with imaginary modes and those under 50 cm⁻¹ raised to that, which understates the entropy of what is loosely bound.", "°C": [200, 300, 400], "forward": {"rev-vdW-DF2_zero_point_change_to_the_top_eV": -0.16, "rev-vdW-DF2_prefactor_over_the_top_at_300_°C_per_s": "5.1e+12", "log10_rate_constant_per_s": {"rev-vdW-DF2": [-1.8, 0.8, 2.6], "r²SCAN+rVV10": [-2.8, 0.0, 1.9], "optB88-vdW": [-1.6, 0.9, 2.7], "RPBE": [-2.8, 0.0, 1.9], "range": [1.2, 0.9, 0.8], "range_without_RPBE": [1.2, 0.9, 0.8]}}, "backward": {"rev-vdW-DF2_zero_point_change_to_the_top_eV": -0.01, "rev-vdW-DF2_prefactor_over_the_top_at_300_°C_per_s": "2.2e+13", "log10_rate_constant_per_s": {"rev-vdW-DF2": [-4.6, -1.4, 0.9], "r²SCAN+rVV10": [-5.7, -2.3, 0.0], "optB88-vdW": [-4.9, -1.7, 0.6], "RPBE": [-4.5, -1.3, 0.9], "range": [1.2, 1.0, 0.9], "range_without_RPBE": [1.1, 0.9, 0.9]}}}, "in_rev-vdW-DF2": {"apart": {"CH3CHCH2N(CH3)CH3*": "C to 1 Al; N to 1 Al", "CH3N(CH3)CH2CHCH2*": "C to 1 Al (×2); N to 1 Al", "H*": "H to 1 Al"}, "along_the_path": {"before": {"eV_against_the_top_on_the_structures_mesh": -1.39, "parting_C1–H3_Å": 1.11, "bonded": "C to 1 Al; N to 1 Al"}, "top": {"eV_against_the_top_on_the_structures_mesh": 0.0, "parting_C1–H3_Å": 2.06, "bonded": "H to 1 Al; C to 1 Al; N to 1 Al"}, "after": {"eV_against_the_top_on_the_structures_mesh": -0.06, "parting_C1–H3_Å": 2.68, "bonded": "H to 1 Al; N to 1 Al"}}, "at_the_top": {"bonds_to_the_slab_Å": {"H3–Al(s)": [1.65], "C5–Al(s)": [2.4], "N10–Al(s)": [2.18]}, "own_bonds_Å": {"C1–C5": 1.37, "C5–C7": 1.51, "C7–N10": 1.51, "N10–C11": 1.49, "N10–C15": 1.49}, "bader_charge_e": -1.02, "bader_charges_e": {"C1": -0.04, "C5": -0.29, "C7": 0.28, "N10": -1.09, "C11": 0.27, "C15": 0.28}, "work_function_eV": {"clean": 3.87, "with_it": 2.99}, "largest_move_of_a_slab_atom_Å": 0.25, "wavenumbers_cm-1": "186i 73 91 114 174 192 220 266 290 311 327 350 369 419 468 491 538 645 794 834 890 904 929 960 991 1073 1088 1145 1154 1206 1225 1283 1352 1377 1380 1406 1416 1422 1430 1441 1457 1497 1582 2871 2889 2905 2913 2940 2988 2999 3014 3033 3058 3145", "structure_Å": "C1 0.00 0.00 2.97; H2 0.37 0.75 3.67; H3 -0.10 1.69 1.80; H4 -1.08 -0.03 2.83; C5 0.79 -1.00 2.45; H6 0.24 -1.91 2.14; C7 2.22 -1.27 2.84; H8 2.31 -1.32 3.94; H9 2.50 -2.26 2.44; N10 3.28 -0.31 2.37; C11 3.05 1.03 2.97; H12 2.96 0.94 4.07; H13 2.13 1.48 2.56; H14 3.89 1.68 2.72; C15 4.57 -0.82 2.90; H16 5.38 -0.13 2.62; H17 4.52 -0.90 4.00; H18 4.78 -1.81 2.48; Al(s) -0.04 1.96 0.17; Al(s) 0.53 -1.02 0.07; Al(s) 3.40 -0.11 0.20"}}, "run_times": ["a search for a fragment's poses with the learned potential PET-MAD (108 atoms): 617 s on 16 vCPUs (AMD EPYC).", "a search for a step's saddles with the learned potential PET-MAD (108 atoms): 1,206 s on 16 vCPUs (AMD EPYC).", "rev-vdW-DF2 search for a saddle and its ends in our DFT code, with the learned potential PET-MAD choosing the steps (108 atoms): 623 s on 16 vCPUs (AMD EPYC).", "rev-vdW-DF2 relaxation of a slab in our DFT code (90 atoms): 31 s on 16 vCPUs (AMD EPYC).", "rev-vdW-DF2 single point on a slab in our DFT code, with a search for lower electronic states, 3 runs (90 to 108 atoms): 43 to 650 s each on 16 vCPUs (AMD EPYC, Intel Xeon).", "r²SCAN+rVV10 single point on a slab in our DFT code, with a search for lower electronic states, 2 runs (90 to 108 atoms): 135 to 591 s each on 16 vCPUs (AMD EPYC, Intel Xeon).", "optB88-vdW single point on a slab in our DFT code, with a search for lower electronic states, 2 runs (90 to 108 atoms): 32 to 51 s each on 16 vCPUs (AMD EPYC).", "RPBE single point on a slab in our DFT code, with a search for lower electronic states, 2 runs (90 to 108 atoms): 40 to 42 s each on 16 vCPUs (AMD EPYC).", "searches for saddles and their ends with a learned potential, and not DFT (108 atoms): 23 s on one shared H100.", "rev-vdW-DF2 force constants of an adsorbate by finite differences in our DFT code, 3 runs (108 atoms): 476 to 1,092 s each on 16 vCPUs (AMD EPYC, Intel Xeon)."]}